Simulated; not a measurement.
{"formula": "Mo3Sb7", "space_group": "Im-3m", "property": "relaxed structure and ground state", "method": {"name": "r²SCAN+D4", "program": "dft", "in_general": "The crystal is relaxed with density functional theory in a plane-wave PAW code, using r²SCAN+D4, with spin. That is r²SCAN, a meta-GGA functional, with the D4 correction for dispersion forces. DFT starts from a learned potential's guess (PET-MAD or PET-OMat) where that lies near the starting structure, and from the starting structure too where the guess goes far. A few collinear magnetic orders are tried wherever a moment survives, and the relaxation keeps the starting symmetry unless such an order lowers it. All this is at 0 K, for perfectly ordered crystals, without zero-point energy, spin–orbit coupling or a Hubbard U. D4 adds an attraction between pairs of atoms, whose strength goes by their elements, their numbers of neighbours and their estimated charges, and a term for triples. For many elements the pairs' strength can change abruptly with the number of neighbours, which put steps of up to 40 meV per atom in the energies of their measured crystals as we scaled the cells. Such steps turned up with Be, Na, Mg, K, Ca, Cr, Mn, Fe, Co, Ni, Rb, Sr, Tc, Ru, Pd, In, Sn, Cs, Ba, Eu, Re, Os, Tl and Pb, though seldom with some of them. Smaller ones, of up to about 7 meV per atom, also turned up with some of the other elements, most often Mo and W."}, "structure": {"cell": {"a": 9.587}, "sites": [["Mo", "12e", 0.3418, 0, 0], ["Sb", "12d", 0.25, 0, 0.5], ["Sb", "16f", 0.1609, 0.1609, 0.1609]], "relaxed_in": "r²SCAN+D4", "starting_structure": "a calculated one from the Alexandria database", "before_relaxation": {"space_group": "Im-3m", "cell": {"a": 9.648}, "sites": [["Mo", "12e", 0.3409, 0, 0], ["Sb", "12d", 0.25, 0, 0.5], ["Sb", "16f", 0.1603, 0.1603, 0.1603]]}}, "values": {"volume_Å3_per_atom": 22.03, "density_g_per_cm3": 8.59, "formation_energy_eV_per_atom": -0.026, "band_gap_eV": 0.0, "magnetic_order": "none"}, "notes_on_the_results": {"notes": ["Relaxed Mo₃Sb₇: space group Im-3m, 20 atoms in the primitive cell, 22.03 Å³ per atom, 8.59 g/cm³", "Neighbours: Mo has 8 Sb (4 at 2.79 and 4 at 2.84 Å) and 1 Mo at 3.03 Å. Sb1 has 4 Mo at 2.84 Å and 4 Sb at 3.39 Å. Sb2 has 3 Mo at 2.79 Å and 4 Sb (1 at 2.96 and 3 at 3.09 Å).", "Formation energy: −0.026 eV per atom, from bcc Mo (space group Im-3m) and rhombohedral Sb (space group R-3m).", "Magnetism: no moments. No lower state came from starting with parallel or opposed spins.", "Band gap (r²SCAN+D4): none, so it is a metal. The density of states at the Fermi level, averaged over about 0.1 eV, is 0.89 per eV per atom."]}, "run_times": {"this_calculation": ["The learned potential PET-MAD, first guess at the structure, which DFT may not use (20 atoms): 14 s on 4 vCPUs (AMD EPYC).", "r²SCAN+D4 single point, 4 runs (20 atoms): from 7 s (5×5×5 k-mesh, light settings) to 28 s (6×6×6 k-mesh) on 4 vCPUs (AMD EPYC), summing to 65 s.", "r²SCAN+D4 single point, 8 runs (spin-polarised, light settings): from 9 s (20 atoms, 5×5×5 k-mesh) to 52 s (40 atoms, 54 k-points) on 16 vCPUs, summing to 3.0 min.", "r²SCAN+D4 relaxation (20 atoms, 5×5×5 k-mesh, 6 steps): 9 s on 16 vCPUs (AMD EPYC).", "r²SCAN+D4 single point with band energies (20 atoms, 5×5×5 k-mesh, bands at 29 k-points): 29 s on 16 vCPUs (Intel Xeon).", "Together these used 63 vCPU-minutes."]}}